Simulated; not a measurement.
{"formula": "CaNiGe2", "space_group": "Cmcm", "property": "vacancy", "of": {"defect": "Ca vacancy", "charge": 0}, "method": {"name": "r²SCAN supercell, relaxed in a fixed cell", "program": "dft", "known_error": "In 25 pure metals the vacancy's energy was 0.3 eV from the measured one on average and up to 1.1 eV off; no alloy or metallic compound was checked, and of magnetic compounds only two oxides, whose O vacancies were 0.3 and 0.9 eV too high."}, "notes": ["It is in a supercell of 48 atoms that repeats every 9.3 Å.", "In the compound the chemical potential of Ca is at most its element's, and wherever it is lower, the vacancy costs less by as much."], "caution": "The crystal's structure or ground state is in some doubt; see the notes after the results.", "values": {"formation_energy_with_its_atom_put_in_its_element_eV": 3.51, "the_same_with_no_atom_moved_eV": 3.6, "element_as": "fcc Ca (space group Fm-3m)", "change_of_net_moment_muB": 0.0}, "structure": {"cell": {"a": 4.211, "b": 17.066, "c": 4.054}, "sites": [["Ca", "4c", 0, 0.1083, 0.25], ["Ni", "4c", 0, 0.3211, 0.25], ["Ge", "4c", 0, 0.457, 0.25], ["Ge", "4c", 0, 0.7505, 0.25]], "relaxed_in": "r²SCAN", "starting_structure": "a calculated one from the Materials Project"}, "ground_state": {"method": "r²SCAN", "program": "dft", "energy_above_hull_meV_per_atom": 0, "magnetic_order": "none"}, "notes_on_the_results": {"notes": ["Relaxing moves the nearest atoms: 10 Ge by between 0.14 Å inwards and 0.02 Å outwards; 5 Ni by 0.02 Å outwards.", "A learned potential (PET-OMat) gave DFT its first guess, and found no other low minimum by pushing the atoms around this vacancy.", "The remaining notes are on the crystal's structure and ground state.", "Learned potentials relaxed some other structures of this formula and put them higher, and DFT didn't calculate them, so one may still be lower."]}, "run_times": {"this_property": ["The learned potential PET-OMat, relaxations of a supercell with a vacancy (47 atoms, 1 defect position): 37 s on 16 vCPUs (AMD EPYC).", "r²SCAN relaxation in a fixed cell (47 atoms, 3×3×3 k-mesh, 4 steps): 6 s on one H100 GPU.", "r²SCAN relaxation in a fixed cell (48 atoms, 3×3×3 k-mesh, 4 steps): 38 s on 16 vCPUs (AMD EPYC).", "r²SCAN single point, 5 runs: from 22 s (8 atoms, 162 k-points) to 9.2 min (47 atoms, 3×3×3 k-mesh, spin-polarised) on 4 vCPUs, summing to 17 min.", "r²SCAN single point (47 atoms, 180 k-points): 3.9 min on 16 vCPUs (AMD EPYC).", "Together these used 2.5 vCPU-hours and 6 s of an H100.", "Its runs, timed or not, include those on the perfect crystal, but not any shared ones behind its element's energy."]}}